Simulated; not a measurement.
{"formula": "FeAl2S4", "space_group": "I-4", "property": "effective masses", "method": {"name": "r²SCAN without spin–orbit coupling or phonons, as the bare bands' conductivity masses, averaged over each edge's carriers at 300 K", "program": "The DFT code and BoltzTraP2 26.3.1"}, "notes": ["A carrier's mass is the harmonic mean over directions.", "The distance to the next band is the least at one k-point, among the states within 0.1 eV of the edge.", "The masses are averaged over magnetic domains.", "The moments are held in their order, which a real crystal may have lost at 300 K. Another order, even of nearly the same energy, can halve or double a heavy mass.", "Values are capped at 50 mₑ. A heavier mass is only rough, and the interpolation's noise can make it far too light.", "The remaining notes are on the crystal's structure and ground state.", "r²SCAN can choose the wrong magnetic order, or give one to a crystal that really has none."], "caution": "Some of these results are doubtful; see the notes after them.", "values": {"electron_mass_mₑ": 7.3, "electron_masses_by_direction_mₑ": {"in the ab plane": 12, "along c": 4.1}, "electron_density_of_states_mass_mₑ": 7.8, "effective_density_of_conduction_states_at_300_K_per_cm3": 5.5e+20, "distance_to_the_next_conduction_band_of_its_spin_eV": 0.27, "hole_mass_mₑ": 11, "hole_masses_by_direction_mₑ": {"in the ab plane": 7.6, "along c": "over 50"}, "hole_density_of_states_mass_mₑ": 13, "effective_density_of_valence_states_at_300_K_per_cm3": 1.2e+21, "distance_to_the_next_valence_band_of_its_spin_eV": 1.13}, "structure": {"cell": {"a": 5.392, "c": 10.174}, "sites": [["Fe", "2a", 0, 0, 0], ["Al", "2b", 0, 0, 0.5], ["Al", "2c", 0, 0.5, 0.25], ["S", "8g", 0.2403, 0.2463, 0.3724]], "relaxed_in": "r²SCAN", "starting_structure": "a calculated one from the Alexandria database"}, "ground_state": {"method": "r²SCAN", "program": "dft", "energy_above_hull_meV_per_atom": 0, "magnetic_order": "antiferromagnetic"}, "notes_on_the_results": {"notes": ["Holes: 7.64 mₑ in the ab plane and 72 along c, with a harmonic mean of 10.9. Their density-of-states mass, with all bands and valleys, is 12.9 mₑ. At the edge's own wavevector, the next band of its spin lies 1.30 eV lower. Among the states within 0.1 eV of the edge, that vertical distance falls to about 1.13 eV.", "The gap of these bands, 0.76 eV, is well under HSE06's, 3.09, but HSE06 can overstate the gaps of such compounds, so either may be the nearer.", "The magnetic cell is twice as large as the crystal's primitive cell. That folds the bands, so the next band can be the same one, brought from another wavevector.", "The remaining notes are on the crystal's structure and ground state.", "Without a U, the gap in r²SCAN of a compound with moments on an open d shell can be several times too narrow."], "on_the_method": {"known_error": "We have no test on magnets or on bands as narrow as its electrons' and holes', whose masses depend strongly on the functional, and whose real carriers often hop as small polarons."}}, "run_times": {"this_property": ["r²SCAN single point with band energies, 5 runs (14 atoms, 128 k-points, spin-polarised): from 21 s (bands at 1 k-point) to 81 s (bands at 320 k-points) on 16 vCPUs (Intel Xeon), summing to 4.7 min.", "BoltzTraP2, band interpolation and Boltzmann transport (14 atoms, 6 bands, 357 irreducible k-points): 3 s on 4 vCPUs (AMD EPYC).", "Together these used 75 vCPU-minutes."]}}